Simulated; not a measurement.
{"formula": "Sr3Ca3Zn4", "space_group": "Amm2", "property": "plasma frequency and Fermi velocity", "method": {"name": "r²SCAN", "program": "The DFT code and BoltzTraP2 26.3.1", "known_error": "In our tests on 28 metals, its plasma frequencies missed the measured ones by 13% in the median and were mostly too high, most of all in the magnets Fe and FeSn, at 1.7 and 2.6 times the measured."}, "notes": ["BoltzTraP2 interpolated the bands from 730 irreducible k-points. The sums over the Fermi surface are at 300 K, without spin–orbit coupling. The plasma frequency is Drude's, unscreened. All electrons are taken to have one mean free path λ, which isn't calculated. Correlations that make electrons heavier are left out."], "values": {"plasma_frequency_eV": 3.21, "rms_fermi_velocity_1e5_m_per_s": 3.76, "resistivity_times_mean_free_path_1e-16_ohm_m2": 19.3, "lowest_plasma_frequency_eV": 3.04, "highest_plasma_frequency_eV": 3.52, "resistivity_times_mean_free_path_along_best_axis_1e-16_ohm_m2": 16.8, "resistivity_times_mean_free_path_along_worst_axis_1e-16_ohm_m2": 20.9}, "structure": {"cell": {"a": 4.744, "b": 11.632, "c": 11.622}, "sites": [["Sr", "2a", 0, 0, 0], ["Sr", "4d", 0, 0.1735, 0.3313], ["Ca", "2a", 0, 0, 0.6573], ["Ca", "4e", 0.5, 0.2459, 0.5825], ["Zn", "2b", 0.5, 0, 0.2183], ["Zn", "2b", 0.5, 0, 0.4503], ["Zn", "4e", 0.5, 0.1106, 0.8238]], "relaxed_in": "r²SCAN", "starting_structure": "a calculated one from the Alexandria database"}, "ground_state": {"method": "r²SCAN", "program": "dft", "energy_above_hull_meV_per_atom": 39, "magnetic_order": "none"}, "notes_on_the_results": {"notes": ["The plasma frequency is 3.52 eV along a, 3.05 along b and 3.04 along c, with a root mean square of 3.21. On their own k-mesh, these sums have 0.89 states per eV and atom at the Fermi level.", "The resistivity times λ is 16.8 × 10⁻¹⁶ Ω m² along a, 20.9 along c and 20.9 along b, with a harmonic mean of 19.3."]}, "run_times": {"this_property": ["r²SCAN single point with band energies, 7 runs (10 atoms, 168 k-points): from 13 s (bands at 47 k-points) to 57 s (bands at 320 k-points) on 16 vCPUs (AMD EPYC), summing to 4.0 min.", "BoltzTraP2, band interpolation and Boltzmann transport, 4 runs (10 atoms, 9 bands): from 2 s (47 irreducible k-points) to 4 s (730 irreducible k-points) on 4 vCPUs (Intel Xeon), summing to 11 s.", "Together these used 65 vCPU-minutes."]}}